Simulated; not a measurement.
{"formula": "VPd3Cu2", "space_group": "P4/mmm", "property": "magnetic ground state among collinear orders", "method": {"name": "r²SCAN", "program": "dft", "known_error": "On metals of V to Ni other than oxides and halides in our tests, it told rightly whether a magnet has a net moment or is an antiferromagnet in 82 of 96, made strong magnets' net moments 14% too large on average, and gave moments to 13 of 22 that have no magnetic order. Its competing phases and elements may have used any of our builds. Put on one zero, their energies agreed within 0.13 meV per atom in nine of ten, but about one magnetic run in fifty ended in another state."}, "notes": ["The moments are spins alone, and a site's is that within a sphere whose radius is about 0.4 of its atom's shortest bond.", "Plain r²SCAN's moments in the antiferromagnetic metals that we tested were about right where the measured ones are large, but 1 to 2 μB too high where those are about 2 μB or less. Plain r²SCAN also gives moments, small or large, to many metals that have no magnetic order."], "caution": "Some of these results are doubtful; see the notes after them.", "structure": {"cell": {"a": 2.791, "c": 10.522}, "sites": [["V", "1a", 0, 0, 0], ["Pd", "1d", 0.5, 0.5, 0.5], ["Pd", "2h", 0.5, 0.5, 0.1731], ["Cu", "2g", 0, 0, 0.3399]], "relaxed_in": "r²SCAN", "starting_structure": "a calculated one from the Alexandria database"}, "values": {"magnetic_order": "antiferromagnetic", "kind_of_order_is_decided_in_this_method": true, "net_moment_μB_per_formula_unit": 0.0, "site_moments_μB": {"V": [1.71, -1.71]}, "list_of_orders": [{"order": "the ground state's order (spins opposed in half of the V–V pairs at 2.81 Å, all at 3.97 Å and none at 10.38 Å)", "energy_meV_per_magnetic_atom": -62}, {"order": "spins opposed in half of the V–V pairs at 2.81 Å, all at 3.97 Å and half at 10.38 Å", "energy_meV_per_magnetic_atom": -49}, {"order": "spins opposed in half of the V–V pairs at 2.81 Å, all at 3.97 Å and all at 10.38 Å", "energy_meV_per_magnetic_atom": -44}, {"order": "spins opposed in half of the V–V pairs at 2.81 Å, half at 3.97 Å and none at 10.38 Å", "energy_meV_per_magnetic_atom": -11.7}, {"order": "parallel spins", "energy_meV_per_magnetic_atom": 0}, {"order": "spins opposed in all of the V–V pairs at 2.81 Å, none at 3.97 Å and none at 10.38 Å", "energy_meV_per_magnetic_atom": 2.9}]}, "ground_state": {"method": "r²SCAN", "program": "dft", "energy_above_hull_meV_per_atom": 30}, "notes_on_the_results": {"notes": ["By their coarse meshes of k-points, the list's energies can be several meV off.", "Spins are opposed in half of the V–V pairs at 2.79 Å and in all at 3.95 Å. The spins form alternating (100) layers, 2.8 Å apart.", "This is the lowest state found from ten collinear starts. The list's distances and energies, per V, are from rougher runs with fewer k-points, on the structure relaxed from parallel spins. With the two compared states relaxed and with the full k-points, this state lies 66 meV per V below parallel spins. The list leaves out further states, from −3.9 up.", "In its magnetic order, a distortion strains the crystal by up to 0.5%, which is averaged out in the structure that is given."]}}